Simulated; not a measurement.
{"formula": "YCu2Ge", "space_group": "Cmcm", "property": "electric field gradients and quadrupole couplings", "method": {"name": "r²SCAN", "program": "dft", "known_error": "In our tests on 74 crystals, 83 quadrupole couplings of various elements lay typically 10% from the measured ones, and within 25% four times in five, though small ones can be far off."}, "notes": ["The gradients are for atoms at rest. Vzz is the tensor's principal value of largest size. A coupling is the size of eQVzz/h, for the isotope's tabulated quadrupole moment Q (Stone, IAEA, INDC(NDS)-0833, 2021)."], "caution": "Some of these results are doubtful; see the notes after them.", "structure": {"cell": {"a": 4.114, "b": 10.073, "c": 6.471}, "sites": [["Y", "4c", 0, 0.0819, 0.25], ["Cu", "8f", 0, 0.3761, 0.0606], ["Ge", "4c", 0, 0.792, 0.25]], "relaxed_in": "r²SCAN", "starting_structure": "a calculated one from the Alexandria database"}, "values": {"sites": {"Y": {"Vzz_1e21_V_per_m2": 4.14, "asymmetry": 0.21}, "Cu": {"Vzz_1e21_V_per_m2": -2.35, "asymmetry": 0.72, "Vzz_axis": "at 49° to its shortest bond (to Cu)", "isotope": "63Cu", "quadrupole_coupling_size_MHz": 12.5, "highest_NQR_line_MHz": 6.78}, "Ge": {"Vzz_1e21_V_per_m2": 7.34, "asymmetry": 0.43, "isotope": "73Ge", "quadrupole_coupling_size_MHz": 34.8, "highest_NQR_line_MHz": 5.71}}}, "ground_state": {"method": "r²SCAN", "program": "dft", "energy_above_hull_meV_per_atom": 114, "magnetic_order": "none"}, "notes_on_the_results": {"notes": ["By Löwdin's projections, Cu's d orbitals hold 9.71 electrons, and dxy + dx²−y² − (dxz + dyz)/2 − dz² is −0.01, with z along the axis of Vzz. These counts move charge from anions to cations, so they compare only between sites with like neighbours, and to about 0.03 electron. A positive imbalance makes Vzz more positive, but uneven p orbitals, which aren't counted, often outweigh it.", "At Y and Ge, a coarser mesh of k-points may change the gradient by up to a quarter, or by 0.04 × 10²¹ V/m² where it is small."]}, "run_times": {"this_property": ["r²SCAN single point with electric field gradients, 2 runs (8 atoms): 10 s (1,536 k-points) and 24 s (2,880 k-points) on 16 vCPUs (AMD EPYC).", "r²SCAN single point (8 atoms, 750 k-points): 37 s on 4 vCPUs (Intel Xeon).", "Together these used 12 vCPU-minutes."]}}